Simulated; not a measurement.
{"reaction": "Al(acac)3 + H2O → Al(OH)(acac)2 + Hacac", "what": "Exchange of acac in tris(acetylacetonato)aluminium with H2O, in the gas", "ligands": {"acac": "acetylacetonato", "OH": "hydroxo"}, "about": "Each species is calculated as one uncharged molecule in vacuum, in its lowest form found, whatever its form in a real solid, liquid or vapour. Molecules are chosen to fill series, and some have never been made.", "series": ["Exchange of acac in M(acac)3 with H2O, in the gas", "Exchange of X in AlX3 with H2O, in the gas", "Exchange of acac in Al(acac)3 with a co-reactant, in the gas"], "method": {"program": "The DFT code, in Gaussian basis sets, with all electrons and scalar relativity (X2C).", "structures": "Shapes, conformers and spins were searched with the learned potential OrbMol-v2. The lowest few of each spin were then relaxed in PBE0-D3(BJ), which also gave the harmonic vibrations. That used x2c-TZVPPall on C and H, and the energies' basis on other atoms.", "energies": "Single points on those structures, each with a search for lower electronic states, in x2c-TZVPPall (quadruple zeta from K on) with added diffuse functions, and with no counterpoise correction. Open shells are unrestricted, and so is a singlet where that lowers it. Each species has the spin that is lowest in ωB97M-V, which is the main method. ωB97M(2) is a double hybrid.", "thermal_terms": "An ideal gas at 1 bar, of rigid rotors with PBE0-D3(BJ)'s unscaled harmonic vibrations. The entropy of modes under about 100 cm⁻¹ is damped by Grimme's formula. Only one conformer counts, so entropies and free energies of floppy molecules are rough. All the methods share these terms, and the spin–orbit shift.", "charges_and_bond_orders": "Intrinsic charges and spin populations come from the DFT code's own form of intrinsic atomic orbitals, and bond orders are Wiberg–Mayer indices in similar orbitals.", "spin_orbit_coupling": "Only degenerate radicals' first-order lowering is counted, from their PBE0 orbitals, or for a free atom from the DFT code's built-in PBE atom."}, "check_against_measurements": "This reaction counts as unchecked, as the check had too few cases like it. On 30 measured exchange enthalpies (nearly all the mean, per ligand, of replacing all of a centre's halides, methyls or hydrides with HF or water), ωB97M-V is off by a mean of 5 kJ/mol (11%), and passes the marks that were set beforehand.", "check_of_the_search": "Of 139 random reactions that were searched again, with 2.5 times the effort and other random starts, 0 of 263 species and 2 of 32 saddles came out over 4 kJ/mol lower. The largest fall in a barrier was 41 kJ/mol (13%). The reaction enthalpies moved by a mean of 0.1 kJ/mol (0.04%). That leaves out 1 whose repeat hadn't ended.", "products_less_reactants": {"enthalpy_at_298_K_kJ_per_mol": {"ωB97M-V": 83.9, "PBE0-D3(BJ)": 75.7, "r²SCAN-D4": 81.0, "ωB97M(2)": 82.2}, "agreement": "The 4 values agree on its sign. They span 8 kJ/mol, or 10% of ωB97M-V's.", "its_parts_kJ_per_mol": {"ωB97M-V electronic energy": 83.9, "spin–orbit shift": 0.0, "PBE0-D3(BJ) zero-point energy": 4.4, "heating to 298 K": -4.4}, "PBE0-D3(BJ)_entropy_at_298_K_J_per_mol_K": 70, "ωB97M-V_Gibbs_energy_at_1_bar_kJ_per_mol": {"298 K": 63, "500 K": 48, "700 K": 33}, "D3(BJ)_dispersion's_part_of_PBE0's_value_kJ_per_mol": 16.5}, "barrier": {"path": "One step, in the reactant's spin, in which one molecule of the co-reactant binds to the centre, and passes a hydrogen to the leaving ligand's donor atom. No other mechanism was searched, and one may be faster. Any complex of the two reactants isn't calculated here. Where a Lewis acid meets a base such as NH3 or H2O, the barrier from their complex can be higher by 100 kJ/mol or more.", "search": "It's the lowest found in 32 tries with the learned potential OrbMol-v2, refined in ωB97M-V. Only the potential's own saddle, which lies close by, was followed downhill to both sides.", "check_against_measurements": "This kind of step is unchecked, as the check had no such case. A check on 9 measured activation energies (of β-hydride elimination from alkyls of B, Al and Ga, and of the decay of SiH4, Si2H6 and GeH4) missed its marks, as only 5 gave a saddle in PBE0. With ωB97M-V added for such saddles, 9 of the same cases give one, and ωB97M-V is off by a mean of 10 kJ/mol (6.3%), and most on Si2H6, whose saddle lies under its products. Its changes between like molecules are 83% off, and too few are clear for a verdict.", "notes": ["PBE0-D3(BJ) gave no saddle here that could be followed down to both sides, so for this barrier the structures and vibrations of the saddle and the reactants are ωB97M-V's."], "from_the_separate_reactants_to_the_saddle_without_tunnelling": {"enthalpy_at_298_K_kJ_per_mol": {"ωB97M-V": 84.5, "PBE0-D3(BJ)": 81.1, "r²SCAN-D4": 79.9, "ωB97M(2)": 87.8}, "agreement": "The 4 values agree on its sign. They span 8 kJ/mol, or 9% of ωB97M-V's.", "its_parts_kJ_per_mol": {"ωB97M-V electronic energy": 90.9, "spin–orbit shift": 0.0, "ωB97M-V zero-point energy": -1.9, "heating to 298 K": -4.6}, "ωB97M-V_entropy_at_298_K_J_per_mol_K": -144, "ωB97M-V_Gibbs_energy_at_1_bar_kJ_per_mol": {"298 K": 128, "500 K": 158, "700 K": 189}, "D3(BJ)_dispersion's_part_of_PBE0's_value_kJ_per_mol": -15.4}, "saddle_in_ωB97M-V_with_PBE0's_charges_and_orders": {"imaginary_wavenumber_cm⁻¹": 879, "breaking": [{"bond": "O–H", "length_Å": 1.306, "order": 0.33}, {"bond": "Al–O", "length_Å": 2.285, "order": 0.19}], "forming": [{"bond": "O–H", "length_Å": 1.147, "order": 0.46}, {"bond": "Al–O", "length_Å": 1.834, "order": 0.48}], "moving_hydrogen's_intrinsic_charge_e": 0.39, "centre's_intrinsic_charge_e": 1.35, "atoms_Å": "Al 0.000 0.000 0.000; C -3.243 -1.898 1.570; C -2.654 -0.553 1.873; O -2.138 0.018 0.805; C -2.716 -0.032 3.126; C -2.233 1.273 3.545; C -2.481 1.625 4.997; O -1.661 2.067 2.813; H -2.521 -2.497 1.016; H -4.110 -1.765 0.922; H -3.545 -2.424 2.471; H -3.199 -0.639 3.879; H -2.030 2.587 5.224; H -3.554 1.671 5.188; H -2.071 0.856 5.654; C 1.004 -0.636 4.012; C 0.649 -1.002 2.603; O 0.578 -0.038 1.787; C 0.441 -2.338 2.243; C 0.152 -2.696 0.931; C 0.024 -4.139 0.545; O -0.023 -1.863 -0.018; H 2.007 -0.207 4.019; H 0.969 -1.490 4.683; H 0.319 0.139 4.353; H 0.540 -3.108 2.990; H 0.137 -4.806 1.396; H -0.947 -4.300 0.076; H 0.784 -4.369 -0.202; C -1.162 0.463 -3.952; C -0.248 0.390 -2.766; O -0.769 -0.049 -1.701; C 1.093 0.783 -2.885; C 1.996 0.684 -1.833; C 3.437 1.045 -2.033; O 1.695 0.285 -0.658; H -1.627 -0.511 -4.100; H -1.959 1.172 -3.729; H -0.644 0.768 -4.857; H 1.445 1.136 -3.840; H 4.055 0.192 -1.758; H 3.690 1.861 -1.356; H 3.651 1.340 -3.056; O -0.643 1.701 0.243; H -1.652 1.057 0.762; H -0.320 2.178 1.011"}}, "rates": {"method": "Transition-state theory for this one path, with no tunnelling or recrossing, for a free precursor molecule in 100 Pa of the co-reactant. It's capped where the step or its reverse would outrun the collisions of hard spheres 5 Å across. Where the two bind by over about 90 kJ/mol, most of the precursor can be held as their complex, and reacts more slowly than this. It's the forward rate alone, in the high-pressure limit, so a small molecule at a reactor's pressure can be far slower, and a surface far faster. The rates aren't checked against measurements, and an error of 10 kJ/mol changes one 8-fold at 300 °C. The methods share their entropies, whose error can be tenfold too, and isn't in the spread.", "200 °C": {"log10_of_the_rate_per_s": {"ωB97M-V": -7.0, "PBE0-D3(BJ)": -6.7, "r²SCAN-D4": -6.5, "ωB97M(2)": -7.4}, "spread_across_methods_in_powers_of_ten": 0.9, "in_ωB97M-V": {"set_by": "the saddle", "ΔH_kJ_per_mol": 84, "log10_of_the_prefactor_of_exp(−ΔH/RT)_per_s": 2.3}}, "300 °C": {"log10_of_the_rate_per_s": {"ωB97M-V": -5.4, "PBE0-D3(BJ)": -5.1, "r²SCAN-D4": -4.9, "ωB97M(2)": -5.7}, "spread_across_methods_in_powers_of_ten": 0.7, "in_ωB97M-V": {"set_by": "the saddle", "ΔH_kJ_per_mol": 85, "log10_of_the_prefactor_of_exp(−ΔH/RT)_per_s": 2.4}}, "400 °C": {"log10_of_the_rate_per_s": {"ωB97M-V": -4.2, "PBE0-D3(BJ)": -3.9, "r²SCAN-D4": -3.8, "ωB97M(2)": -4.5}, "spread_across_methods_in_powers_of_ten": 0.6, "in_ωB97M-V": {"set_by": "the saddle", "ΔH_kJ_per_mol": 86, "log10_of_the_prefactor_of_exp(−ΔH/RT)_per_s": 2.5}}}, "species": [{"species": "Al(acac)3", "name": "tris(acetylacetonato)aluminium", "formula": "C15H21AlO6", "spin": "singlet", "starts_relaxed": {"by the learned potential": 32, "by DFT, until clearly higher": 1}, "in_PBE0-D3(BJ)": {"bonds_to_the_centre": [{"ligand": "acac", "count": 3, "binds": "by 2 of its 2 possible donor atoms", "distances_Å": {"Al–O": [1.882, 1.882]}, "sum_of_those_bonds'_orders": 0.85, "ligand's_intrinsic_charge_e": -0.44}], "angles_degrees": {"O–Al–O": [89, 90, 91, 179, 180]}, "centre's_charge_e": {"intrinsic": 1.31, "Bader": 2.6}, "dipole_moment_D": 0.29, "highest_filled_level_eV": -6.42, "orbital_gap_eV": 5.24, "zero_point_energy_kJ_per_mol": 897.3, "entropy_at_298_K_J_per_mol_K": 687, "strongest_harmonic_infrared_bands_[cm⁻¹,km/mol]": [[1454, 447], [1515, 363], [1542, 359], [1587, 1451], [1664, 1738]], "atoms_Å": "Al 0.000 0.000 0.000; C -3.605 -0.960 1.889; C -2.437 -0.122 1.473; O -1.571 -0.705 0.760; C -2.357 1.212 1.876; C -1.285 2.034 1.527; C -1.243 3.451 2.006; O -0.307 1.668 0.815; H -3.241 -1.836 2.429; H -4.114 -1.324 0.994; H -4.311 -0.414 2.512; H -3.147 1.619 2.488; H -0.334 3.600 2.593; H -1.179 4.117 1.144; H -2.111 3.714 2.607; C 1.143 -3.783 -1.379; C 1.053 -2.614 -0.449; O 0.312 -1.665 -0.832; C 1.758 -2.626 0.756; C 1.686 -1.577 1.674; C 2.442 -1.658 2.962; O 1.006 -0.525 1.503; H 0.142 -4.192 -1.530; H 1.802 -4.564 -1.007; H 1.497 -3.437 -2.352; H 2.366 -3.485 0.995; H 2.995 -2.590 3.064; H 3.134 -0.815 3.020; H 1.742 -1.555 3.794; C -1.640 1.208 -3.654; C -0.591 0.985 -2.610; O -1.003 0.520 -1.510; C 0.742 1.292 -2.886; C 1.756 1.138 -1.938; C 3.162 1.523 -2.278; O 1.578 0.689 -0.771; H -2.126 0.255 -3.874; H -2.407 1.873 -3.251; H -1.235 1.630 -4.571; H 0.995 1.686 -3.859; H 3.812 0.658 -2.137; H 3.496 2.292 -1.579; H 3.259 1.891 -3.297"}}, {"species": "H2O", "name": "water", "formula": "H2O", "smiles": "O", "spin": "singlet"}, {"species": "Al(OH)(acac)2", "name": "bis(acetylacetonato)(hydroxo)aluminium", "formula": "C10H15AlO5", "spin": "singlet", "starts_relaxed": {"by the learned potential": 32, "by DFT, until clearly higher": 1}, "in_PBE0-D3(BJ)": {"bonds_to_the_centre": [{"ligand": "OH", "count": 1, "distances_Å": {"Al–O": 1.725}, "bond_order": 0.71, "relaxed_force_constant_N_per_m": 354, "ligand's_intrinsic_charge_e": -0.55}, {"ligand": "acac", "count": 1, "binds": "by 2 of its 2 possible donor atoms", "distances_Å": {"Al–O": [1.832, 1.888]}, "sum_of_those_bonds'_orders": 0.88, "ligand's_intrinsic_charge_e": -0.41}, {"ligand": "acac", "count": 1, "binds": "by 2 of its 2 possible donor atoms", "distances_Å": {"Al–O": [1.834, 1.912]}, "sum_of_those_bonds'_orders": 0.88, "ligand's_intrinsic_charge_e": -0.42}], "angles_degrees": {"O–Al–O": [86, 89, 90, 92, 95, 115, 121, 124, 173]}, "centre's_charge_e": {"intrinsic": 1.38, "Bader": 2.57}, "dipole_moment_D": 3.71, "highest_filled_level_eV": -6.81, "orbital_gap_eV": 5.39, "zero_point_energy_kJ_per_mol": 635.6, "entropy_at_298_K_J_per_mol_K": 578, "strongest_harmonic_infrared_bands_[cm⁻¹,km/mol]": [[734, 295], [1457, 246], [1528, 228], [1590, 1182], [1664, 995]], "atoms_Å": "Al 0.000 0.000 0.000; O 1.331 -0.458 0.997; H 1.904 -1.148 0.671; C -3.629 -1.754 0.913; C -2.535 -0.742 0.999; O -1.608 -0.869 0.127; C -2.564 0.252 1.962; C -1.572 1.244 2.027; C -1.659 2.329 3.052; O -0.584 1.289 1.250; H -4.074 -1.717 -0.083; H -3.200 -2.751 1.035; H -4.400 -1.596 1.664; H -3.385 0.283 2.662; H -1.602 3.297 2.552; H -2.570 2.271 3.644; H -0.791 2.256 3.710; C 0.292 2.736 -3.102; C 0.315 1.388 -2.462; O 0.059 1.375 -1.212; C 0.599 0.254 -3.209; C 0.636 -1.019 -2.625; C 0.951 -2.219 -3.460; O 0.416 -1.230 -1.403; H 0.514 2.695 -4.166; H 1.019 3.379 -2.601; H -0.690 3.188 -2.949; H 0.802 0.357 -4.264; H 0.118 -2.922 -3.398; H 1.138 -1.966 -4.501; H 1.826 -2.724 -3.044"}}, {"species": "Hacac", "name": "acetylacetone (enol)", "formula": "C5H8O2", "smiles": "CC(=O)/C=C(/C)O", "spin": "singlet"}], "run_times": ["search over shapes, conformers and spins, with the learned potential OrbMol-v2, 4 runs (3 to 43 atoms): 13 to 247 s each on 4 vCPUs (AMD EPYC, Intel Xeon).", "PBE0-D3(BJ) relaxations and vibrations, in the DFT code, 2 runs (31 to 43 atoms): 241 to 514 s each on 16 vCPUs (AMD EPYC).", "single points in four functionals, with PBE0's charges and bond orders, in the DFT code, 3 runs (31 to 43 atoms): 140 to 370 s each on 16 vCPUs (AMD EPYC).", "PBE0-D3(BJ) relaxations and vibrations, in the DFT code, 2 runs (3 to 15 atoms): 7 to 47 s each on 4 vCPUs (AMD EPYC).", "single points in four functionals, with PBE0's charges and bond orders, in the DFT code, 3 runs (3 to 15 atoms): 9 to 66 s each on 4 vCPUs (AMD EPYC).", "search for the saddle point, with the learned potential OrbMol-v2 (46 atoms): 2,211 s on 4 vCPUs (AMD EPYC).", "PBE0-D3(BJ) saddle search and vibrations, in the DFT code (46 atoms): 1,659 s on 32 vCPUs (AMD EPYC).", "ωB97M-V saddle search, relaxations and vibrations, in the DFT code (46 atoms): 86 s on one H200.", "single points in four functionals, with PBE0's charges and bond orders, in the DFT code (46 atoms): 272 s on 32 vCPUs (AMD EPYC)."]}